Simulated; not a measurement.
{"series": "A molecule breaks one of a surface atom's bonds (the proton's relay: none; the surface: Si(100)-(2×1), with one H on each dimer atom; the site: 1; the bond: to *Si (a back bond); the atom's end groups: F₃; the atom's bonds to the solid: 1; the earlier steps: 2 × HF)", "what_changes": "the etchant", "about": "These values are gathered from the members' own records, and the series may have further members that aren't given here. A pair of members is compared in the methods that have both. The methods disagree on it if two put it in opposite orders, each by more than any stated margin, and it's otherwise too close to tell if one is within that margin. Signs are counted likewise. A percentage is null where the mean size is within the margin. Agreement between methods doesn't show that they're right.", "quantities": [{"quantity": "the barrier from the lowest earlier minimum on the surface to the saddle, in eV", "methods_and_checks": [{"for": ["F₂", "H₂O₂"], "about": "Plane-wave PAW DFT on slabs in the DFT code, with no zero-point terms. A learned potential proposed the structures, r²SCAN+rVV10 converged them, and any other method is a single point on those. Where 17 saddles from the same search were set against experiments, mostly for small molecules on silicon and metals, r²SCAN+rVV10's energy from the gas was off by 0.38 eV on average (70% of their mean size), and too low in 16. Against seven measured activation energies of eliminations from silanes, halodisilanes and germanes in the gas, r²SCAN+rVV10 with zero-point terms was off by 0.18 eV on average (8%), and missed our mark on the changes between like reactions (0.28 eV off, or about 100% of their mean size). On those molecules ωB97M-V (7%) and CCSD(T) (5%) met our marks. The highest step of one atom's removal didn't predict the measured activation energies of eight whole etches of Si and SiO₂, and missed our mark. Three of those, all by halogens or their atoms, had a stage for which no path to a stable product was found, and the other five were off by 0.8 eV on average (about 80%). RPBE has no dispersion term, so can put a state that dispersion binds, as it does a large adsorbed molecule, far too high. The methods' agreement is therefore also counted without it."}, {"for": ["HCl", "HF", "H₂O"], "about": "Plane-wave PAW DFT on slabs in the DFT code, with no zero-point terms. A learned potential proposed the structures, r²SCAN+rVV10 converged them, and any other method is a single point on those. Where 17 saddles from the same search were set against experiments, mostly for small molecules on silicon and metals, r²SCAN+rVV10's energy from the gas was off by 0.38 eV on average (70% of their mean size), and too low in 16. Against seven measured activation energies of eliminations from silanes, halodisilanes and germanes in the gas, r²SCAN+rVV10 with zero-point terms was off by 0.18 eV on average (8%), and missed our mark on the changes between like reactions (0.28 eV off, or about 100% of their mean size). On those molecules ωB97M-V (7%) and CCSD(T) (5%) met our marks. The highest step of one atom's removal didn't predict the measured activation energies of eight whole etches of Si and SiO₂, and missed our mark. Three of those, all by halogens or their atoms, had a stage for which no path to a stable product was found, and the other five were off by 0.8 eV on average (about 80%). RPBE has no dispersion term, so can put a state that dispersion binds, as it does a large adsorbed molecule, far too high. The methods' agreement is therefore also counted without it. A value “on a cluster” is a hybrid's on the slab, corrected to the named method on a cluster that is cut from it, and so isn't independent of that hybrid's."}], "members": [{"member": "F₂", "note": "No path was found. Earlier steps left its group in a pit, and the value includes the relief of any strain there."}, {"member": "HCl", "note": "Its own record lists a doubt. Earlier steps left its group in a pit, and the value includes the relief of any strain there. The surface after the step has H86 on the far side of Si48 from the bond that parted.", "r²SCAN+rVV10": 1.76, "CCSD(T) on a cluster": 2.16, "HSE06-D3(BJ)": 1.91, "rev-vdW-DF2": 1.68, "RPBE": 2.09, "ωB97M-V": 2.07}, {"member": "HF", "note": "Its own record lists a doubt. Earlier steps left its group in a pit, and the value includes the relief of any strain there.", "r²SCAN+rVV10": 1.45, "CCSD(T) on a cluster": 1.81, "HSE06-D3(BJ)": 1.63, "rev-vdW-DF2": 1.45, "RPBE": 1.54, "ωB97M-V": 1.7}, {"member": "H₂O", "note": "Its own record lists a doubt. Earlier steps left its group in a pit, and the value includes the relief of any strain there.", "r²SCAN+rVV10": 1.47, "CCSD(T) on a cluster": 1.72, "HSE06-D3(BJ)": 1.53, "rev-vdW-DF2": 1.49, "RPBE": 1.65, "ωB97M-V": 1.63}, {"member": "H₂O₂", "note": "No path was found. A search for the etchant's first reaction there has a record of its own. Earlier steps left its group in a pit, and the value includes the relief of any strain there."}], "agreement": {"margin": 0.03, "all methods but CCSD(T) on a cluster and RPBE": {"on_each_member's_sign": {"agree": 3, "disagree": 0}, "on_each_pair's_order": {"agree": 2, "disagree": 1}}, "all methods": {"on_each_member's_sign": {"agree": 3, "disagree": 0}, "on_each_pair's_order": {"agree": 2, "disagree": 1}}, "HSE06-D3(BJ) against r²SCAN+rVV10": {"on_each_member's_sign": {"agree": 3, "disagree": 0}, "on_each_pair's_order": {"agree": 2, "disagree": 0, "too_close_to_tell": 1}, "mean_difference": 0.13, "mean_absolute_difference_as_percent_of_the_mean_size": 8.3, "mean_absolute_difference_in_changes_between_members_as_percent_of_their_mean_size": 38.7}, "rev-vdW-DF2 against r²SCAN+rVV10": {"on_each_member's_sign": {"agree": 3, "disagree": 0}, "on_each_pair's_order": {"agree": 2, "disagree": 0, "too_close_to_tell": 1}, "mean_difference": -0.02, "mean_absolute_difference_as_percent_of_the_mean_size": 2.1, "mean_absolute_difference_in_changes_between_members_as_percent_of_their_mean_size": 32.3}, "ωB97M-V against r²SCAN+rVV10": {"on_each_member's_sign": {"agree": 3, "disagree": 0}, "on_each_pair's_order": {"agree": 2, "disagree": 0, "too_close_to_tell": 1}, "mean_difference": 0.24, "mean_absolute_difference_as_percent_of_the_mean_size": 15.4, "mean_absolute_difference_in_changes_between_members_as_percent_of_their_mean_size": 48.4}, "CCSD(T) on a cluster against r²SCAN+rVV10": {"on_each_member's_sign": {"agree": 3, "disagree": 0}, "on_each_pair's_order": {"agree": 2, "disagree": 0, "too_close_to_tell": 1}, "mean_difference": 0.337, "mean_absolute_difference_as_percent_of_the_mean_size": 21.6, "mean_absolute_difference_in_changes_between_members_as_percent_of_their_mean_size": 48.4}, "RPBE against r²SCAN+rVV10": {"on_each_member's_sign": {"agree": 3, "disagree": 0}, "on_each_pair's_order": {"agree": 2, "disagree": 0, "too_close_to_tell": 1}, "mean_difference": 0.2, "mean_absolute_difference_as_percent_of_the_mean_size": 12.8, "mean_absolute_difference_in_changes_between_members_as_percent_of_their_mean_size": 77.4}}}, {"quantity": "the largest rise on the whole way from the reactants to the products, any desorption included, in eV", "methods_and_checks": [{"for": ["F₂", "H₂O₂"], "about": "Plane-wave PAW DFT on slabs in the DFT code, with no zero-point terms. A learned potential proposed the structures, r²SCAN+rVV10 converged them, and any other method is a single point on those. Where 17 saddles from the same search were set against experiments, mostly for small molecules on silicon and metals, r²SCAN+rVV10's energy from the gas was off by 0.38 eV on average (70% of their mean size), and too low in 16. Against seven measured activation energies of eliminations from silanes, halodisilanes and germanes in the gas, r²SCAN+rVV10 with zero-point terms was off by 0.18 eV on average (8%), and missed our mark on the changes between like reactions (0.28 eV off, or about 100% of their mean size). On those molecules ωB97M-V (7%) and CCSD(T) (5%) met our marks. The highest step of one atom's removal didn't predict the measured activation energies of eight whole etches of Si and SiO₂, and missed our mark. Three of those, all by halogens or their atoms, had a stage for which no path to a stable product was found, and the other five were off by 0.8 eV on average (about 80%). RPBE has no dispersion term, so can put a state that dispersion binds, as it does a large adsorbed molecule, far too high. The methods' agreement is therefore also counted without it."}, {"for": ["HCl", "HF", "H₂O"], "about": "Plane-wave PAW DFT on slabs in the DFT code, with no zero-point terms. A learned potential proposed the structures, r²SCAN+rVV10 converged them, and any other method is a single point on those. Where 17 saddles from the same search were set against experiments, mostly for small molecules on silicon and metals, r²SCAN+rVV10's energy from the gas was off by 0.38 eV on average (70% of their mean size), and too low in 16. Against seven measured activation energies of eliminations from silanes, halodisilanes and germanes in the gas, r²SCAN+rVV10 with zero-point terms was off by 0.18 eV on average (8%), and missed our mark on the changes between like reactions (0.28 eV off, or about 100% of their mean size). On those molecules ωB97M-V (7%) and CCSD(T) (5%) met our marks. The highest step of one atom's removal didn't predict the measured activation energies of eight whole etches of Si and SiO₂, and missed our mark. Three of those, all by halogens or their atoms, had a stage for which no path to a stable product was found, and the other five were off by 0.8 eV on average (about 80%). RPBE has no dispersion term, so can put a state that dispersion binds, as it does a large adsorbed molecule, far too high. The methods' agreement is therefore also counted without it. A value “on a cluster” is a hybrid's on the slab, corrected to the named method on a cluster that is cut from it, and so isn't independent of that hybrid's."}], "members": [{"member": "F₂", "note": "No path was found. Earlier steps left its group in a pit, and the value includes the relief of any strain there."}, {"member": "HCl", "note": "Its own record lists a doubt. Earlier steps left its group in a pit, and the value includes the relief of any strain there. The surface after the step has H86 on the far side of Si48 from the bond that parted.", "r²SCAN+rVV10": 1.76, "CCSD(T) on a cluster": 2.16, "HSE06-D3(BJ)": 1.91, "rev-vdW-DF2": 1.68, "RPBE": 2.09, "ωB97M-V": 2.07}, {"member": "HF", "note": "Its own record lists a doubt. Earlier steps left its group in a pit, and the value includes the relief of any strain there.", "r²SCAN+rVV10": 1.45, "CCSD(T) on a cluster": 1.81, "HSE06-D3(BJ)": 1.63, "rev-vdW-DF2": 1.45, "RPBE": 1.61, "ωB97M-V": 1.7}, {"member": "H₂O", "note": "Its own record lists a doubt. Earlier steps left its group in a pit, and the value includes the relief of any strain there.", "r²SCAN+rVV10": 1.47, "CCSD(T) on a cluster": 1.72, "HSE06-D3(BJ)": 1.53, "rev-vdW-DF2": 1.49, "RPBE": 1.72, "ωB97M-V": 1.63}, {"member": "H₂O₂", "note": "No path was found. A search for the etchant's first reaction there has a record of its own. Earlier steps left its group in a pit, and the value includes the relief of any strain there."}], "agreement": {"margin": 0.03, "all methods but CCSD(T) on a cluster and RPBE": {"on_each_member's_sign": {"agree": 3, "disagree": 0}, "on_each_pair's_order": {"agree": 2, "disagree": 1}}, "all methods": {"on_each_member's_sign": {"agree": 3, "disagree": 0}, "on_each_pair's_order": {"agree": 2, "disagree": 1}}, "HSE06-D3(BJ) against r²SCAN+rVV10": {"on_each_member's_sign": {"agree": 3, "disagree": 0}, "on_each_pair's_order": {"agree": 2, "disagree": 0, "too_close_to_tell": 1}, "mean_difference": 0.13, "mean_absolute_difference_as_percent_of_the_mean_size": 8.3, "mean_absolute_difference_in_changes_between_members_as_percent_of_their_mean_size": 38.7}, "rev-vdW-DF2 against r²SCAN+rVV10": {"on_each_member's_sign": {"agree": 3, "disagree": 0}, "on_each_pair's_order": {"agree": 2, "disagree": 0, "too_close_to_tell": 1}, "mean_difference": -0.02, "mean_absolute_difference_as_percent_of_the_mean_size": 2.1, "mean_absolute_difference_in_changes_between_members_as_percent_of_their_mean_size": 32.3}, "ωB97M-V against r²SCAN+rVV10": {"on_each_member's_sign": {"agree": 3, "disagree": 0}, "on_each_pair's_order": {"agree": 2, "disagree": 0, "too_close_to_tell": 1}, "mean_difference": 0.24, "mean_absolute_difference_as_percent_of_the_mean_size": 15.4, "mean_absolute_difference_in_changes_between_members_as_percent_of_their_mean_size": 48.4}, "CCSD(T) on a cluster against r²SCAN+rVV10": {"on_each_member's_sign": {"agree": 3, "disagree": 0}, "on_each_pair's_order": {"agree": 2, "disagree": 0, "too_close_to_tell": 1}, "mean_difference": 0.337, "mean_absolute_difference_as_percent_of_the_mean_size": 21.6, "mean_absolute_difference_in_changes_between_members_as_percent_of_their_mean_size": 48.4}, "RPBE against r²SCAN+rVV10": {"on_each_member's_sign": {"agree": 3, "disagree": 0}, "on_each_pair's_order": {"agree": 2, "disagree": 0, "too_close_to_tell": 1}, "mean_difference": 0.247, "mean_absolute_difference_as_percent_of_the_mean_size": 15.8, "mean_absolute_difference_in_changes_between_members_as_percent_of_their_mean_size": 54.8}}}, {"quantity": "the saddle's energy from the gas, in eV", "methods_and_checks": [{"for": ["F₂", "H₂O₂"], "about": "Plane-wave PAW DFT on slabs in the DFT code, with no zero-point terms. A learned potential proposed the structures, r²SCAN+rVV10 converged them, and any other method is a single point on those. Where 17 saddles from the same search were set against experiments, mostly for small molecules on silicon and metals, r²SCAN+rVV10's energy from the gas was off by 0.38 eV on average (70% of their mean size), and too low in 16. Against seven measured activation energies of eliminations from silanes, halodisilanes and germanes in the gas, r²SCAN+rVV10 with zero-point terms was off by 0.18 eV on average (8%), and missed our mark on the changes between like reactions (0.28 eV off, or about 100% of their mean size). On those molecules ωB97M-V (7%) and CCSD(T) (5%) met our marks. The highest step of one atom's removal didn't predict the measured activation energies of eight whole etches of Si and SiO₂, and missed our mark. Three of those, all by halogens or their atoms, had a stage for which no path to a stable product was found, and the other five were off by 0.8 eV on average (about 80%). RPBE has no dispersion term, so can put a state that dispersion binds, as it does a large adsorbed molecule, far too high. The methods' agreement is therefore also counted without it."}, {"for": ["HCl", "HF", "H₂O"], "about": "Plane-wave PAW DFT on slabs in the DFT code, with no zero-point terms. A learned potential proposed the structures, r²SCAN+rVV10 converged them, and any other method is a single point on those. Where 17 saddles from the same search were set against experiments, mostly for small molecules on silicon and metals, r²SCAN+rVV10's energy from the gas was off by 0.38 eV on average (70% of their mean size), and too low in 16. Against seven measured activation energies of eliminations from silanes, halodisilanes and germanes in the gas, r²SCAN+rVV10 with zero-point terms was off by 0.18 eV on average (8%), and missed our mark on the changes between like reactions (0.28 eV off, or about 100% of their mean size). On those molecules ωB97M-V (7%) and CCSD(T) (5%) met our marks. The highest step of one atom's removal didn't predict the measured activation energies of eight whole etches of Si and SiO₂, and missed our mark. Three of those, all by halogens or their atoms, had a stage for which no path to a stable product was found, and the other five were off by 0.8 eV on average (about 80%). RPBE has no dispersion term, so can put a state that dispersion binds, as it does a large adsorbed molecule, far too high. The methods' agreement is therefore also counted without it. A value “on a cluster” is a hybrid's on the slab, corrected to the named method on a cluster that is cut from it, and so isn't independent of that hybrid's."}], "members": [{"member": "F₂", "note": "No path was found. Earlier steps left its group in a pit, and the value includes the relief of any strain there."}, {"member": "HCl", "note": "Its own record lists a doubt. Earlier steps left its group in a pit, and the value includes the relief of any strain there. The surface after the step has H86 on the far side of Si48 from the bond that parted.", "r²SCAN+rVV10": 1.57, "CCSD(T) on a cluster": 1.97, "HSE06-D3(BJ)": 1.7, "rev-vdW-DF2": 1.5, "RPBE": 2.12, "ωB97M-V": 1.88}, {"member": "HF", "note": "Its own record lists a doubt. Earlier steps left its group in a pit, and the value includes the relief of any strain there.", "r²SCAN+rVV10": 1.18, "CCSD(T) on a cluster": 1.58, "HSE06-D3(BJ)": 1.43, "rev-vdW-DF2": 1.24, "RPBE": 1.61, "ωB97M-V": 1.43}, {"member": "H₂O", "note": "Its own record lists a doubt. Earlier steps left its group in a pit, and the value includes the relief of any strain there.", "r²SCAN+rVV10": 1.21, "CCSD(T) on a cluster": 1.45, "HSE06-D3(BJ)": 1.31, "rev-vdW-DF2": 1.28, "RPBE": 1.72, "ωB97M-V": 1.36}, {"member": "H₂O₂", "note": "No path was found. A search for the etchant's first reaction there has a record of its own. Earlier steps left its group in a pit, and the value includes the relief of any strain there."}], "agreement": {"margin": 0.03, "all methods but CCSD(T) on a cluster and RPBE": {"on_each_member's_sign": {"agree": 3, "disagree": 0}, "on_each_pair's_order": {"agree": 2, "disagree": 1}}, "all methods": {"on_each_member's_sign": {"agree": 3, "disagree": 0}, "on_each_pair's_order": {"agree": 2, "disagree": 1}}, "HSE06-D3(BJ) against r²SCAN+rVV10": {"on_each_member's_sign": {"agree": 3, "disagree": 0}, "on_each_pair's_order": {"agree": 2, "disagree": 0, "too_close_to_tell": 1}, "mean_difference": 0.16, "mean_absolute_difference_as_percent_of_the_mean_size": 12.1, "mean_absolute_difference_in_changes_between_members_as_percent_of_their_mean_size": 38.5}, "rev-vdW-DF2 against r²SCAN+rVV10": {"on_each_member's_sign": {"agree": 3, "disagree": 0}, "on_each_pair's_order": {"agree": 2, "disagree": 0, "too_close_to_tell": 1}, "mean_difference": 0.02, "mean_absolute_difference_as_percent_of_the_mean_size": 5.1, "mean_absolute_difference_in_changes_between_members_as_percent_of_their_mean_size": 35.9}, "ωB97M-V against r²SCAN+rVV10": {"on_each_member's_sign": {"agree": 3, "disagree": 0}, "on_each_pair's_order": {"agree": 2, "disagree": 0, "too_close_to_tell": 1}, "mean_difference": 0.237, "mean_absolute_difference_as_percent_of_the_mean_size": 17.9, "mean_absolute_difference_in_changes_between_members_as_percent_of_their_mean_size": 41.0}, "CCSD(T) on a cluster against r²SCAN+rVV10": {"on_each_member's_sign": {"agree": 3, "disagree": 0}, "on_each_pair's_order": {"agree": 2, "disagree": 0, "too_close_to_tell": 1}, "mean_difference": 0.347, "mean_absolute_difference_as_percent_of_the_mean_size": 26.3, "mean_absolute_difference_in_changes_between_members_as_percent_of_their_mean_size": 41.0}, "RPBE against r²SCAN+rVV10": {"on_each_member's_sign": {"agree": 3, "disagree": 0}, "on_each_pair's_order": {"agree": 2, "disagree": 0, "too_close_to_tell": 1}, "mean_difference": 0.497, "mean_absolute_difference_as_percent_of_the_mean_size": 37.6, "mean_absolute_difference_in_changes_between_members_as_percent_of_their_mean_size": 30.8}}}, {"quantity": "the reaction energy, in eV", "methods_and_checks": [{"for": ["F₂", "H₂O₂"], "about": "Plane-wave PAW DFT on slabs in the DFT code, with no zero-point terms. A learned potential proposed the structures, r²SCAN+rVV10 converged them, and any other method is a single point on those. Where 17 saddles from the same search were set against experiments, mostly for small molecules on silicon and metals, r²SCAN+rVV10's energy from the gas was off by 0.38 eV on average (70% of their mean size), and too low in 16. Against seven measured activation energies of eliminations from silanes, halodisilanes and germanes in the gas, r²SCAN+rVV10 with zero-point terms was off by 0.18 eV on average (8%), and missed our mark on the changes between like reactions (0.28 eV off, or about 100% of their mean size). On those molecules ωB97M-V (7%) and CCSD(T) (5%) met our marks. The highest step of one atom's removal didn't predict the measured activation energies of eight whole etches of Si and SiO₂, and missed our mark. Three of those, all by halogens or their atoms, had a stage for which no path to a stable product was found, and the other five were off by 0.8 eV on average (about 80%). RPBE has no dispersion term, so can put a state that dispersion binds, as it does a large adsorbed molecule, far too high. The methods' agreement is therefore also counted without it."}, {"for": ["HCl", "HF", "H₂O"], "about": "Plane-wave PAW DFT on slabs in the DFT code, with no zero-point terms. A learned potential proposed the structures, r²SCAN+rVV10 converged them, and any other method is a single point on those. Where 17 saddles from the same search were set against experiments, mostly for small molecules on silicon and metals, r²SCAN+rVV10's energy from the gas was off by 0.38 eV on average (70% of their mean size), and too low in 16. Against seven measured activation energies of eliminations from silanes, halodisilanes and germanes in the gas, r²SCAN+rVV10 with zero-point terms was off by 0.18 eV on average (8%), and missed our mark on the changes between like reactions (0.28 eV off, or about 100% of their mean size). On those molecules ωB97M-V (7%) and CCSD(T) (5%) met our marks. The highest step of one atom's removal didn't predict the measured activation energies of eight whole etches of Si and SiO₂, and missed our mark. Three of those, all by halogens or their atoms, had a stage for which no path to a stable product was found, and the other five were off by 0.8 eV on average (about 80%). RPBE has no dispersion term, so can put a state that dispersion binds, as it does a large adsorbed molecule, far too high. The methods' agreement is therefore also counted without it. A value “on a cluster” is a hybrid's on the slab, corrected to the named method on a cluster that is cut from it, and so isn't independent of that hybrid's."}], "members": [{"member": "F₂", "note": "Its own record lists a doubt. Earlier steps left its group in a pit, and the value includes the relief of any strain there.", "r²SCAN+rVV10": -8.04, "HSE06-D3(BJ)": -7.81, "rev-vdW-DF2": -7.66, "RPBE": -7.91, "ωB97M-V": -8.07}, {"member": "HCl", "note": "Its own record lists a doubt. Earlier steps left its group in a pit, and the value includes the relief of any strain there. It's to the lowest product found. The path's own is -0.01 eV in r²SCAN+rVV10.", "r²SCAN+rVV10": -0.94, "CCSD(T) on a cluster": -0.93, "HSE06-D3(BJ)": -0.8, "rev-vdW-DF2": -0.86, "RPBE": -1.34, "ωB97M-V": -0.92}, {"member": "HF", "note": "Its own record lists a doubt. Earlier steps left its group in a pit, and the value includes the relief of any strain there.", "r²SCAN+rVV10": -1.5, "CCSD(T) on a cluster": -1.54, "HSE06-D3(BJ)": -1.29, "rev-vdW-DF2": -1.37, "RPBE": -1.81, "ωB97M-V": -1.46}, {"member": "H₂O", "note": "Its own record lists a doubt. Earlier steps left its group in a pit, and the value includes the relief of any strain there.", "r²SCAN+rVV10": -1.13, "CCSD(T) on a cluster": -1.17, "HSE06-D3(BJ)": -0.96, "rev-vdW-DF2": -1.03, "RPBE": -1.45, "ωB97M-V": -1.12}, {"member": "H₂O₂", "note": "Its own record lists a doubt. A search for the etchant's first reaction there has a record of its own. Earlier steps left its group in a pit, and the value includes the relief of any strain there.", "r²SCAN+rVV10": -5.19, "HSE06-D3(BJ)": -4.97, "rev-vdW-DF2": -4.88, "RPBE": -5.08, "ωB97M-V": -5.19}], "agreement": {"margin": 0.03, "all methods but RPBE and CCSD(T) on a cluster": {"on_each_member's_sign": {"agree": 5, "disagree": 0}, "on_each_pair's_order": {"agree": 10, "disagree": 0}}, "all methods": {"on_each_member's_sign": {"agree": 5, "disagree": 0}, "on_each_pair's_order": {"agree": 10, "disagree": 0}}, "HSE06-D3(BJ) against r²SCAN+rVV10": {"on_each_member's_sign": {"agree": 5, "disagree": 0}, "on_each_pair's_order": {"agree": 10, "disagree": 0}, "mean_difference": 0.194, "mean_absolute_difference_as_percent_of_the_mean_size": 5.8, "mean_absolute_difference_in_changes_between_members_as_percent_of_their_mean_size": 1.3}, "rev-vdW-DF2 against r²SCAN+rVV10": {"on_each_member's_sign": {"agree": 5, "disagree": 0}, "on_each_pair's_order": {"agree": 10, "disagree": 0}, "mean_difference": 0.2, "mean_absolute_difference_as_percent_of_the_mean_size": 6.0, "mean_absolute_difference_in_changes_between_members_as_percent_of_their_mean_size": 4.4}, "ωB97M-V against r²SCAN+rVV10": {"on_each_member's_sign": {"agree": 5, "disagree": 0}, "on_each_pair's_order": {"agree": 10, "disagree": 0}, "mean_difference": 0.008, "mean_absolute_difference_as_percent_of_the_mean_size": 0.6, "mean_absolute_difference_in_changes_between_members_as_percent_of_their_mean_size": 0.9}, "RPBE against r²SCAN+rVV10": {"on_each_member's_sign": {"agree": 5, "disagree": 0}, "on_each_pair's_order": {"agree": 10, "disagree": 0}, "mean_difference": -0.158, "mean_absolute_difference_as_percent_of_the_mean_size": 7.6, "mean_absolute_difference_in_changes_between_members_as_percent_of_their_mean_size": 8.2}, "CCSD(T) on a cluster against r²SCAN+rVV10": {"on_each_member's_sign": {"agree": 3, "disagree": 0}, "on_each_pair's_order": {"agree": 3, "disagree": 0}, "mean_difference": -0.0233, "mean_absolute_difference_as_percent_of_the_mean_size": 2.5, "mean_absolute_difference_in_changes_between_members_as_percent_of_their_mean_size": 8.9}}}, {"quantity": "the adsorption energy, in eV", "methods_and_checks": [{"for": ["HCl", "HF", "H₂O"], "about": "Plane-wave PAW DFT on slabs in the DFT code, with no zero-point terms. A learned potential proposed the structures, r²SCAN+rVV10 converged them, and any other method is a single point on those. Where 17 saddles from the same search were set against experiments, mostly for small molecules on silicon and metals, r²SCAN+rVV10's energy from the gas was off by 0.38 eV on average (70% of their mean size), and too low in 16. Against seven measured activation energies of eliminations from silanes, halodisilanes and germanes in the gas, r²SCAN+rVV10 with zero-point terms was off by 0.18 eV on average (8%), and missed our mark on the changes between like reactions (0.28 eV off, or about 100% of their mean size). On those molecules ωB97M-V (7%) and CCSD(T) (5%) met our marks. The highest step of one atom's removal didn't predict the measured activation energies of eight whole etches of Si and SiO₂, and missed our mark. Three of those, all by halogens or their atoms, had a stage for which no path to a stable product was found, and the other five were off by 0.8 eV on average (about 80%). RPBE has no dispersion term, so can put a state that dispersion binds, as it does a large adsorbed molecule, far too high. The methods' agreement is therefore also counted without it. A value “on a cluster” is a hybrid's on the slab, corrected to the named method on a cluster that is cut from it, and so isn't independent of that hybrid's."}, {"for": ["H₂O₂"], "about": "Plane-wave PAW DFT on slabs in the DFT code, with no zero-point terms. A learned potential proposed the structures, r²SCAN+rVV10 converged them, and any other method is a single point on those. Where 17 saddles from the same search were set against experiments, mostly for small molecules on silicon and metals, r²SCAN+rVV10's energy from the gas was off by 0.38 eV on average (70% of their mean size), and too low in 16. Against seven measured activation energies of eliminations from silanes, halodisilanes and germanes in the gas, r²SCAN+rVV10 with zero-point terms was off by 0.18 eV on average (8%), and missed our mark on the changes between like reactions (0.28 eV off, or about 100% of their mean size). On those molecules ωB97M-V (7%) and CCSD(T) (5%) met our marks. The highest step of one atom's removal didn't predict the measured activation energies of eight whole etches of Si and SiO₂, and missed our mark. Three of those, all by halogens or their atoms, had a stage for which no path to a stable product was found, and the other five were off by 0.8 eV on average (about 80%). RPBE has no dispersion term, so can put a state that dispersion binds, as it does a large adsorbed molecule, far too high. The methods' agreement is therefore also counted without it."}], "members": [{"member": "HCl", "note": "Its own record lists a doubt. Earlier steps left its group in a pit, and the value includes the relief of any strain there. The surface after the step has H86 on the far side of Si48 from the bond that parted.", "r²SCAN+rVV10": -0.19, "CCSD(T) on a cluster": -0.19, "HSE06-D3(BJ)": -0.21, "rev-vdW-DF2": -0.17, "RPBE": 0.03, "ωB97M-V": -0.19}, {"member": "HF", "note": "Its own record lists a doubt. Earlier steps left its group in a pit, and the value includes the relief of any strain there.", "r²SCAN+rVV10": -0.28, "CCSD(T) on a cluster": -0.24, "HSE06-D3(BJ)": -0.21, "rev-vdW-DF2": -0.21, "RPBE": 0.07, "ωB97M-V": -0.26}, {"member": "H₂O", "note": "Its own record lists a doubt. Earlier steps left its group in a pit, and the value includes the relief of any strain there.", "r²SCAN+rVV10": -0.26, "CCSD(T) on a cluster": -0.27, "HSE06-D3(BJ)": -0.22, "rev-vdW-DF2": -0.22, "RPBE": 0.06, "ωB97M-V": -0.27}, {"member": "H₂O₂", "note": "Its own record lists a doubt. A search for the etchant's first reaction there has a record of its own. Earlier steps left its group in a pit, and the value includes the relief of any strain there.", "r²SCAN+rVV10": -0.36, "HSE06-D3(BJ)": -0.3, "rev-vdW-DF2": -0.3, "RPBE": 0.13, "ωB97M-V": -0.36}], "agreement": {"margin": 0.03, "all methods but CCSD(T) on a cluster and RPBE": {"on_each_member's_sign": {"agree": 4, "disagree": 0}, "on_each_pair's_order": {"agree": 3, "disagree": 0, "too_close_to_tell": 3}}, "all methods": {"on_each_member's_sign": {"agree": 0, "disagree": 3, "too_close_to_tell": 1}, "on_each_pair's_order": {"agree": 0, "disagree": 4, "too_close_to_tell": 2}}, "HSE06-D3(BJ) against r²SCAN+rVV10": {"on_each_member's_sign": {"agree": 4, "disagree": 0}, "on_each_pair's_order": {"agree": 3, "disagree": 0, "too_close_to_tell": 3}, "mean_difference": 0.0375, "mean_absolute_difference_as_percent_of_the_mean_size": 17.4, "mean_absolute_difference_in_changes_between_members_as_percent_of_their_mean_size": 54.7}, "rev-vdW-DF2 against r²SCAN+rVV10": {"on_each_member's_sign": {"agree": 4, "disagree": 0}, "on_each_pair's_order": {"agree": 5, "disagree": 0, "too_close_to_tell": 1}, "mean_difference": 0.0475, "mean_absolute_difference_as_percent_of_the_mean_size": 17.4, "mean_absolute_difference_in_changes_between_members_as_percent_of_their_mean_size": 32.1}, "ωB97M-V against r²SCAN+rVV10": {"on_each_member's_sign": {"agree": 4, "disagree": 0}, "on_each_pair's_order": {"agree": 5, "disagree": 0, "too_close_to_tell": 1}, "mean_difference": 0.0025, "mean_absolute_difference_as_percent_of_the_mean_size": 2.8, "mean_absolute_difference_in_changes_between_members_as_percent_of_their_mean_size": 17.0}, "RPBE against r²SCAN+rVV10": {"on_each_member's_sign": {"agree": 0, "disagree": 3, "too_close_to_tell": 1}, "on_each_pair's_order": {"agree": 0, "disagree": 4, "too_close_to_tell": 2}, "mean_difference": 0.345, "mean_absolute_difference_as_percent_of_the_mean_size": 126.6, "mean_absolute_difference_in_changes_between_members_as_percent_of_their_mean_size": 158.5}, "CCSD(T) on a cluster against r²SCAN+rVV10": {"on_each_member's_sign": {"agree": 3, "disagree": 0}, "on_each_pair's_order": {"agree": 2, "disagree": 0, "too_close_to_tell": 1}, "mean_difference": 0.01, "mean_absolute_difference_as_percent_of_the_mean_size": 6.8, "mean_absolute_difference_in_changes_between_members_as_percent_of_their_mean_size": 55.6}}}]}